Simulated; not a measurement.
{"formula": "Sc6Ru2Bi", "space_group": "Immm", "property": "optical response and colour of a metal", "method": {"name": "r²SCAN", "program": "dft", "known_error": "In our tests on 21 metals, its reflectance near 633 nm missed the measured one by 4 percentage points in the median, but by 19 to 28 in copper, TiN and AuAl₂, and in an earlier test by 38 in VN."}, "notes": ["The spectrum is that of independent particles, without local fields or spin–orbit coupling. The free electrons' damping isn't calculated, but taken as 0.1 eV. The transitions between bands are smeared by 0.1 eV, and their lifetimes, which would smooth peaks and dips, are left out.", "A reflectance is a flat surface's at normal incidence, and the colour is that of its mirror reflection in daylight. They and ε are means over polarisations. The film is free-standing and has that mean ε, and the sunlight is AM1.5G. The sphere is far smaller than the wavelength, and a value for a range is a mean over photon energy. The dip is the lowest clear local minimum from 390 to 750 nm, and its place is only rough.", "The lowest plasmon is taken as the first energy at which ε₁ rises through zero with an ε₂ under 2, or under 5 if that zero is sharp. The strongest peak of energy loss can lie far higher. Over 8 eV ε₁ often grazes zero, so the plasmon can be many eV wide, and another zero could have counted. Its energy hasn't been tested against measurement."], "structure": {"cell": {"a": 8.896, "b": 9.05, "c": 9.757}, "sites": [["Sc", "8l", 0, 0.2826, 0.2379], ["Sc", "8m", 0.188, 0, 0.1704], ["Sc", "8n", 0.2887, 0.3155, 0], ["Ru", "4g", 0, 0.1664, 0], ["Ru", "4i", 0, 0, 0.3677], ["Bi", "2b", 0, 0.5, 0.5], ["Bi", "2d", 0.5, 0, 0.5]], "relaxed_in": "r²SCAN", "starting_structure": "a calculated one from the Alexandria database"}, "values": {"unscreened_plasma_energy_of_free_electrons_eV": 1.63, "least_unscreened_plasma_energy_over_polarisations_eV": 1.51, "polarisation_of_plasmon_and_onset": "along b", "lowest_plasmon_eV": 12.7, "interband_onset_eV": null, "reflectance_percent": {"450 nm": 48, "550 nm": 50, "633 nm": 52, "650 nm": 52}, "permittivity_at_633_nm": {"ε1": 2.5, "ε2": 19}, "dip_in_reflectance": {"wavelength_nm": 460, "reflectance_percent": 48}, "interband_ε2": {"0.5 eV": 52, "0.75 eV": 43, "1 eV": 36, "1.25 eV": 29, "1.5 eV": 26, "2 eV": 19, "3 eV": 17, "5 eV": 8.0}, "colour_CIELAB": {"L*": 76, "a*": 2, "b*": 2, "C*": 2}, "sunlight_absorbed_by_an_opaque_piece_percent": 46, "daylight_through_a_10_nm_film_percent": 25, "width_of_hyperbolic_range_eV": 0.0, "absorption_of_a_small_sphere_in_water_um2_per_um3": {"400 to 700 nm": 14, "700 to 1350 nm": 5.0}, "mean_interband_ε2_from_800_to_2500_nm": 36}, "ground_state": {"method": "r²SCAN", "program": "dft", "energy_above_hull_meV_per_atom": 79, "magnetic_order": "none"}, "notes_on_the_results": {"notes": ["The free electrons' plasma energy is 1.63 eV (1.5 along a, 1.9 along b and 1.5 along c). The plasmon is given for light polarised along b, where the crystal conducts best. That polarisation's ε₁ first rises through zero at 0.37 eV, but with an ε₂ of 63 that is too damped to count as a plasmon. The lowest zero that is sharp, or has little loss, is the plasmon at 12.70 eV.", "For light polarised along b, the ε₂ of the transitions between bands is already over 1 at 0.3 eV, the lowest energy that is looked at, so no onset is given. A clear window, in which it stays under 1 just above the plasmon, is looked for only where the plasmon lies under 5 eV.", "At 633 nm, by axis, ε is 7.3 + 18i along a, 4.8 + 18i along b and −4.6 + 20i along c. Depending on the polarisation, it reflects 48% along a, 49% along b and 58% along c, a contrast of 11 points by the unrounded values.", "The absorption of a small sphere of it in water has no strong, clear peak between 0.5 and 5 eV, but rises to 67 μm² per μm³ by 5 eV. The sphere's plasmon needs ε₁ near −3.5 and a small ε₂.", "From 1.54 eV to 2.64 eV, ε₁ is negative for one polarisation and positive for another, and that is the widest of several such stretches. But to count as hyperbolic it has to be larger in size than ε₂ in both, and no such range is 0.05 eV wide. Within that stretch it comes nearest at 1.76 eV, where ε is 6.5 + 19i along a, 5.8 + 18i along b and −8.6 + 26i along c."]}, "run_times": {"this_property": ["r²SCAN single point with independent-particle optics (18 atoms, 192 k-points, 48-point k-mesh for the optics, 305 bands, k·p interpolation between the k-points): 68 s on 16 vCPUs (Intel Xeon)."]}}